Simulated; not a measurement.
{"step": "Ta(HN(CH3)2)(N(CH3)2)2(NH)* → Ta(N(CH3)2)2(NH)* + HN(CH3)2*", "face": "ε-TaN(10-11)", "about": "Part of a network of reactions for the thermal atomic layer deposition of TaN on itself. The slab was cut from the crystal at rev-vdW-DF2's lattice (a = 5.210, c = 2.913 Å), and is 9.2 Å thick, with its lowest 58% of atoms held and N outermost. In rev-vdW-DF2 it had the lowest surface energy of 12 endings with the film's own formula, of 4 low-index faces that aren't polar, each in its smallest cell. In rev-vdW-DF2's tests of this slab with Cl, CO and an adatom, a finer k-mesh than the energies' moved an energy of adsorption by up to 0.02 eV (0.7%), a wider cell (where the site was the same) by 0.006 eV (0.3%), and more held layers by 0.03 eV (1.1%), where the percentages are of those energies' mean size. Vibrations are taken on a rigid slab, so by the reduced mass the stretch of a bond to one of its N, other than H's, can be a quarter or more too low. The film is taken to be this form of the crystal, though it may grow in another, or be amorphous.", "method": "Plane-wave PAW DFT in our DFT code. rev-vdW-DF2 made the structures and vibrations, from starts that learned potentials proposed, and r²SCAN+rVV10, optB88-vdW and RPBE are single points on those structures. optB88-vdW is close kin to rev-vdW-DF2, so their agreement shows little, and RPBE has no dispersion, so it binds large fragments too weakly. A star marks what is adsorbed. Each fragment is alone in its cell on a clean face, where a film that grows is crowded and rough. Energies are electronic, with no zero-point energy unless they say so. The slab is Ta84N84, with its lowest 98 atoms held, in a cell of 1.96 nm² by 27.5 Å, with a dipole correction. Its k-mesh is 2×2 shifted for structures and 2×2 shifted for energies, which are extrapolated from a Gaussian smearing of 0.2 eV. Each energy had a search for lower electronic states. rev-vdW-DF2's also tested for a magnet, and the other methods have spin only where it found one. Wavenumbers are with the slab held still, so by the reduced mass the stretch of a bond to one of its atoms is too low, by up to about half where that atom is much the lighter. Reactants and products are each at their lowest found, and apart, from runs that aren't among those timed here. Atoms count as bonded within 1.22 times the sum of their covalent radii plus 0.1 Å, and hollows of different stacking aren't told apart.", "search": "The learned potential PET-MAD began 18 scans and 40 guesses with the bonds half made, and refined the lowest, which it also tried at 24 other places. Another learned potential climbed from 32 copies of the lowest tops. DFT tried 5 of the lowest paths, and a lower one may exist. Moves between sites and conformers are taken to be faster than the step. One calculator jumped between all these structures, which is the likely cause of any warning on its trajectory's energy.", "known_errors": ["Against 15 barriers of small molecules on Ru, Rh, Ir and NiAl, derived from measurements (three are those of functionals that match molecular beams, one of them RPBE), the mean absolute error was 0.41 eV (46% of the mean size) in rev-vdW-DF2, 0.50 (55%) in r²SCAN+rVV10, 0.35 (39%) in optB88-vdW and 0.16 (18%) in RPBE. On average rev-vdW-DF2 put the 7 from the gas 0.56 eV (77%) too low, the 5 splittings on the surface 0.29 eV (31%) too low and the 3 recombinations 0.28 eV (22%) too high. In rev-vdW-DF2, 29 differences between them of over 0.2 eV (0.87 on average) were 58% off, and 86% had the right sign. So rev-vdW-DF2 missed our pass mark (0.2 eV and 25%, with differences under 50% off and 85% right in sign). RPBE met it. Trends between faces are barely tested. No measured case had a halogen, a precursor or a large ligand, or was on Mo or a silicide.", "In all 26 whole reactions that were checked against tabulated enthalpies (of metal halides, carbonyls and RuO₄), all four methods put the way from the gaseous precursor to the film too far uphill, by a mean 1.6 to 1.9 eV a molecule (47% to 57% of the mean size). Their spread doesn't show this error, and how it's shared among the steps is unknown.", "A random 162 steps were searched again on PET-MAD alone, about three times as hard and from another seed. In rev-vdW-DF2 its top was over 0.1 eV lower (about 14% of a typical barrier) in 24, and that much higher in 11. Only 10 of the lower ones were converged saddles that lead to the products, and those were at most 0.5 eV lower.", "As a test of the program alone, VASP made r²SCAN+rVV10 single points on the same structures for 1099 steps of smaller fragments without spin. Its barriers differed from our DFT code's by a mean 0.004 eV (0.6% of their mean size), and by at most 0.03."], "outcome": "The top is a saddle that was converged on DFT's forces, with a negative curvature along its mode. DFT relaxations from its two sides gave the structures before and after it. Those could stop at 0.05 eV/Å, so either may be a shelf and no true minimum.", "top_above_the_reactants_eV": {"rev-vdW-DF2": 0.42, "r²SCAN+rVV10": 0.46, "optB88-vdW": 0.4, "RPBE": -0.16, "range": "0.62 eV, 172% of their mean size (0.06 eV without RPBE)"}, "reaction_energy_eV": {"rev-vdW-DF2": -1.08, "r²SCAN+rVV10": -1.15, "optB88-vdW": -1.1, "RPBE": -1.27, "range": "0.19 eV, 17% of their mean size (0.07 eV without RPBE)", "signs": "agree"}, "rates": {"about": "By transition-state theory, at kT/h over the highest in free energy of the top and the two sides, with no tunnelling, diffusion or count of equivalent paths. Where two fragments meet, a constant is per site, and is to be multiplied by both coverages. The adsorbate's atoms vibrate harmonically on a rigid slab, with imaginary modes and those under 50 cm⁻¹ raised to that, which understates the entropy of what is loosely bound.", "°C": [200, 300, 400], "forward": {"rev-vdW-DF2_zero_point_change_to_the_top_eV": -0.09, "rev-vdW-DF2_prefactor_over_the_top_at_300_°C_per_s": "2.3e+14", "log10_rate_constant_per_s": {"rev-vdW-DF2": [10.8, 11.5, 12.0], "r²SCAN+rVV10": [10.3, 11.1, 11.7], "optB88-vdW": [11.0, 11.6, 12.1], "RPBE": [13.0, 13.1, 13.1], "range": [2.7, 2.0, 1.4], "range_without_RPBE": [0.7, 0.5, 0.4]}}, "backward": {"rev-vdW-DF2_zero_point_change_to_the_top_eV": -0.03, "rev-vdW-DF2_prefactor_over_the_top_at_300_°C_per_s": "1.5e+13", "log10_rate_constant_per_s": {"rev-vdW-DF2": [-2.5, 0.3, 2.2], "r²SCAN+rVV10": [-3.7, -0.7, 1.4], "optB88-vdW": [-2.5, 0.3, 2.2], "RPBE": [-2.3, 0.2, 2.0], "range": [1.4, 1.0, 0.8], "range_without_RPBE": [1.2, 1.0, 0.8]}}}, "in_rev-vdW-DF2": {"apart": {"Ta(HN(CH3)2)(N(CH3)2)2(NH)*": "Ta to 1 N and 4 Ta; N to 1 Ta; N to 2 Ta", "Ta(N(CH3)2)2(NH)*": "Ta to 1 N and 4 Ta; N to 1 Ta; N to 2 Ta", "HN(CH3)2*": "N to 1 Ta"}, "along_the_path": {"before": {"eV_against_the_top_on_the_structures_mesh": -0.41, "parting_Ta1–N6_Å": 2.48, "bonded": "Ta to 1 N and 4 Ta; N to 1 Ta; N to 2 Ta"}, "top": {"eV_against_the_top_on_the_structures_mesh": 0.0, "parting_Ta1–N6_Å": 3.84, "bonded": "Ta to 1 N and 4 Ta; N to 1 Ta; N to 2 Ta"}, "after": {"eV_against_the_top_on_the_structures_mesh": -0.3, "parting_Ta1–N6_Å": 4.39, "bonded": "Ta to 1 N and 4 Ta; N to 1 Ta; N to 2 Ta"}}, "at_the_top": {"bonds_to_the_slab_Å": {"Ta1–N(s)": [2.13], "Ta1–Ta(s)": [2.78, 3.0, 3.33, 3.39], "N25–Ta(s)": [2.23], "N30–Ta(s)": [2.15, 2.37]}, "own_bonds_Å": {"C2–N6": 1.46, "N6–C8": 1.47, "Ta1–N16": 1.99, "C12–N16": 1.45, "N16–C17": 1.47, "Ta1–N25": 2.18, "C21–N25": 1.48, "N25–C26": 1.48, "Ta1–N30": 2.02}, "bader_charge_e": -0.3, "bader_charges_e": {"Ta1": 1.82, "C2": 0.34, "N6": -0.97, "C8": 0.32, "C12": 0.33, "N16": -1.14, "C17": 0.31, "C21": 0.3, "N25": -1.2, "C26": 0.29, "N30": -1.47}, "work_function_eV": {"clean": 4.27, "with_it": 3.29}, "d_band_centre_of_the_bonded_atoms_when_clean_eV": 0.9, "largest_move_of_a_slab_atom_Å": 0.17, "wavenumbers_cm-1": "37i 35 57 63 69 78 84 93 95 100 112 125 148 154 172 183 205 223 235 251 258 261 269 273 283 305 324 391 427 475 486 531 548 719 770 814 891 922 931 1001 1017 1040 1057 1067 1071 1092 1110 1122 1127 1133 1160 1198 1227 1242 1375 1383 1395 1406 1410 1411 1415 1421 1421 1424 1425 1430 1435 1438 1440 1444 1457 1466 1467 2834 2864 2869 2873 2880 2900 2906 2934 2943 2949 2961 2964 2965 2968 2993 3009 3012 3020 3318 3370", "structure_Å": "Ta1 0.00 0.00 1.34; C2 -1.96 -0.86 5.31; H3 -1.30 -1.74 5.25; H4 -1.34 0.02 5.52; H5 -2.65 -1.02 6.17; N6 -2.65 -0.69 4.03; H7 -3.20 0.18 4.08; C8 -3.56 -1.80 3.74; H9 -4.09 -1.62 2.79; H10 -4.31 -1.97 4.54; H11 -2.97 -2.72 3.62; C12 1.94 2.21 2.50; H13 2.37 2.22 3.52; H14 2.68 1.74 1.83; H15 1.79 3.27 2.20; N16 0.70 1.47 2.48; C17 -0.32 2.09 3.33; H18 -0.57 3.11 2.99; H19 0.03 2.14 4.38; H20 -1.25 1.50 3.32; C21 -0.26 -2.96 2.25; H22 0.11 -4.00 2.19; H23 -1.20 -2.93 1.68; H24 -0.47 -2.71 3.30; N25 0.73 -2.02 1.69; C26 1.93 -2.04 2.57; H27 2.70 -1.36 2.19; H28 2.35 -3.06 2.61; H29 1.65 -1.73 3.60; N30 -1.98 0.01 0.91; H31 -2.62 -0.21 1.69; Ta(s) 0.42 0.74 -1.31; Ta(s) -2.07 -1.64 -0.78; Ta(s) -2.26 1.62 -0.49; Ta(s) 1.24 -2.04 -0.47; N(s) 1.76 -0.07 0.14"}}, "notes": ["Whatever has over nine atoms other than H is in a wider cell than the rest. Each energy is taken against its own cell's clean slab.", "In RPBE the top lies below the reactants or the products, so the barrier is only the rise to the higher of those."], "run_times": ["a search for a fragment's poses with the learned potential PET-MAD (199 atoms): 1,889 s on 16 vCPUs (AMD EPYC).", "a search for a step's saddles with the learned potential PET-MAD (199 atoms): 5,200 s on 16 vCPUs (Intel Xeon).", "rev-vdW-DF2 search for a saddle and its ends in our DFT code, with the learned potential PET-MAD choosing the steps, 2 runs (199 atoms): 4,058 to 30,523 s each on 16 vCPUs (AMD EPYC, Intel Xeon).", "rev-vdW-DF2 relaxation of a slab in our DFT code (168 atoms): 202 s on 16 vCPUs (Intel Xeon).", "a run of our DFT code that needed more memory, 2 runs (168 to 199 atoms): 312 to 450 s each on 16 vCPUs (AMD EPYC, Intel Xeon).", "rev-vdW-DF2 single point on a slab in our DFT code, with a search for lower electronic states, 2 runs (168 to 199 atoms): 560 to 890 s each on 32 vCPUs (AMD EPYC).", "r²SCAN+rVV10 single point on a slab in our DFT code, with a search for lower electronic states, 2 runs (168 to 199 atoms): 1,000 to 2,696 s each on 16 vCPUs (Intel Xeon).", "optB88-vdW single point on a slab in our DFT code, with a search for lower electronic states, 2 runs (168 to 199 atoms): 248 to 496 s each on 16 vCPUs (AMD EPYC, Intel Xeon).", "RPBE single point on a slab in our DFT code, with a search for lower electronic states, 2 runs (168 to 199 atoms): 336 to 431 s each on 16 vCPUs (Intel Xeon).", "rev-vdW-DF2 single point on a slab in our DFT code, with a search for lower electronic states (168 atoms): 192 s on 16 vCPUs (AMD EPYC).", "searches for saddles and their ends with a learned potential, and not DFT (199 atoms): 50 s on one shared H100.", "rev-vdW-DF2 force constants of an adsorbate by finite differences in our DFT code, 6 runs (199 atoms): 2,634 to 5,218 s each on 16 vCPUs (AMD EPYC, Intel Xeon)."]}